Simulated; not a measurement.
{"material": "Yb₃Si₅ on ZnTe(110)", "family": "semiconductors under one contact", "design": {"semiconductor": "ZnTe", "face": "(110)", "contact": "Yb3Si5"}, "name": "Yb₃Si₅ on ZnTe(110)", "semiconductor": "ZnTe", "semiconductor_face": "(110)", "contact": "Yb3Si5", "contact_structure": "AlB₂ type with ordered vacancies", "contact_space_group": "P-62m", "spin": "none, so any magnetic order is left out", "terminating_element": null, "segregated_element": null, "method": "Periodic cells of alternating semiconductor and contact, each with two interfaces and its own orientation of the contact, which takes the strain. The learned potential PET-MAD chose each cell's endings and arrangement. Our DFT code then relaxed all but the semiconductor's middle in r²SCAN (PAW, 480 eV). A barrier joins r²SCAN's Fermi level to the bulk's HSE06 band edges through the electrostatic potential in that middle, with spin–orbit coupling in the valence edge. It and the interface energy are means of the cell's two interfaces. The interface energy is against the bulk semiconductor and the strained contact, whose strain energy is r²SCAN's, at the chemical potentials given, which are in the middle of any range that is left free, and against the pure element for any added atoms. What any stress in that crystal adds to their difference is taken out. The comparison with measurements doesn't test that strain energy. The interface energy with no reservoir has each cell at the potentials that favour it least, of those that the two crystals allow. A relaxation has settled once its forces are under 0.12 eV/Å and the next step promises under 0.03 eV, or once they are under 0.35 eV/Å and two steps have gained under 0.03 eV.", "check_against_measurements": {"summary": "The calculated electron barriers were compared with 84 published values, for cleanly laid metals and a few silicides on 16 semiconductors, and their difference between two semiconductors under one contact was 0.42 eV off (root mean square), or 0.38 eV without two partly finished cases. Diamond, SiC, GaN and ZnO were then set aside, as their barriers had been 0.6 to 1.2 eV off in separate checks of changing the contact, and on the other eleven it was 0.30 eV off, against 0.58 eV for predicting none, with barriers that were 0.16 eV too low on average, and nearly 0.4 eV on ZnS, ZnTe and CdTe. The difference between two contacts on one III–V crystal was worse than predicting none, and so was that between two nitrides or other such compounds on Si or Ge. On Ge, counting a later comparison, six of the seven contacts that were calculated under 0.35 eV measure 0.49 to 0.60. The ordered alloys, InAs, GaSb, AlSb, AlP, BP, BAs, BeTe, CdSe, the polar faces of CdS, compound contacts on any of these but Si and Ge, hole barriers, interface energies and the effect of changing the face are unchecked.", "properties": {"electron barrier": {"bar": "missed, with an error in a change of 0.42 eV, against a bar of 0.40 and 1.50 for predicting no change, once two partly finished cases are counted", "least_change_taken_as_resolved": "0.45 eV"}}, "failed": {"a barrier's change between two contacts on one III–V crystal": "an error in a change of 0.22 eV, against a bar of 0.40 and 0.17 for predicting no change", "a barrier's change between two nitrides or other such compounds on Si or Ge": "an error in a change of 0.36 eV, against a bar of 0.40 and 0.26 for predicting no change"}}, "notes": ["every interface is clean and at 0 K; the search lets the outer 3 to 4 Å of each crystal mix, which for a reactive metal can take up most or all of the contact, as that may be only 11 Å thick", "the search is short and can miss the lowest arrangement, and the barriers have no image lowering or band bending", "the k-mesh is shifted to leave out the zone's centre, so states at a band's very edge aren't sampled; a negative barrier means that the Fermi level lies in the band, and its size is rough", "VASP supplied the band edges' small steps from the k-mesh to the true extrema, and the spin–orbit shift"], "caution": "Some of these results are doubtful; see the notes after them.", "electron_barrier_eV": 1.06, "hole_barrier_eV": 0.9, "hse06_band_gap_eV": 1.96, "interface_energy_J_per_m2": -0.27, "interface_energy_with_no_reservoir_J_per_m2": 0.34, "values_are": "means over the cells", "cells_without_a_result": 0, "barrier_standard_error_eV": 0.26, "barrier_standard_error_is": "from the difference between a cell's two interfaces", "chemical_potentials_against_the_elements_eV": {"Zn": -0.57, "Te": -0.57, "Yb": -0.79, "Si": -0.47}, "cells": [{"contact_face": "(11-20)", "contact_strains_percent": [6.0, 5.0], "area_angstrom2": 105.8, "formula": "Si39Te52Yb30Zn47", "electron_barrier_eV": 1.06, "hole_barrier_eV": 0.9, "interface_energy_J_per_m2": -0.27, "rough_electron_barriers_at_the_semiconductors_upper_and_lower_faces_from_the_field_in_its_middle_eV": [1.32, 0.8], "k_mesh": [4, 2, 1], "largest_force_eV_per_angstrom": 0.643, "relaxation_settled": false, "thickest_mixed_layer_angstrom": 1.3, "contact_atoms": 69, "contact_atoms_over_3.6_angstrom_from_the_semiconductors": 49, "structure_from_the_learned_potential": {"lattice_angstrom": [[8.647, 0.0, 0.0], [0.0, 12.229, 0.0], [-0.0, -4.99, 42.684]], "species": ["Si", "Si", "Si", "Si", "Si", "Si", "Si", "Zn", "Si", "Si", "Te", "Yb", "Yb", "Yb", "Yb", "Yb", "Yb", "Te", "Te", "Te", "Zn", "Te", "Te", "Zn", "Zn", "Te", "Te", "Zn", "Zn", "Zn", "Zn", "Te", "Te", "Te", "Te", "Zn", "Zn", "Te", "Te", "Te", "Te", "Zn", "Zn", "Zn", "Zn", "Te", "Te", "Te", "Te", "Zn", "Zn", "Zn", "Zn", "Te", "Te", "Te", "Te", "Zn", "Zn", "Zn", "Zn", "Te", "Te", "Te", "Te", "Zn", "Zn", "Zn", "Zn", "Te", "Te", "Te", "Te", "Zn", "Zn", "Zn", "Zn", "Te", "Te", "Te", "Te", "Zn", "Zn", "Zn", "Zn", "Zn", "Zn", "Zn", "Zn", "Te", "Te", "Te", "Te", "Te", "Zn", "Te", "Zn", "Zn", "Te", "Te", "Zn", "Zn", "Zn", "Te", "Te", "Zn", "Zn", "Zn", "Te", "Te", "Te", "Te", "Te", "Te", "Yb", "Yb", "Yb", "Yb", "Yb", "Yb", "Si", "Si", "Si", "Si", "Si", "Si", "Si", "Si", "Si", "Si", "Yb", "Yb", "Yb", "Yb", "Yb", "Yb", "Si", "Si", "Si", "Si", "Si", "Si", "Si", "Si", "Si", "Si", "Yb", "Yb", "Yb", "Yb", "Yb", "Yb", "Si", "Si", "Si", "Si", "Si", "Si", "Si", "Si", "Si", "Si", "Yb", "Yb", "Yb", "Yb", "Yb", "Yb"], "cartesian_positions_angstrom": [[6.464, 0.282, -17.596], [2.129, 0.227, -17.649], [2.162, 8.47, -15.351], [6.479, 2.535, -14.33], [2.156, 4.276, -15.221], [6.478, 0.332, -15.232], [2.16, 0.326, -15.303], [2.155, 6.424, -14.28], [6.48, 10.487, -14.238], [2.157, 10.479, -14.151], [6.48, 6.343, -13.921], [0.042, 4.236, -12.846], [4.265, 4.236, -12.849], [8.638, 0.123, -12.981], [4.322, 0.124, -12.979], [8.514, 8.664, -12.886], [4.445, 8.666, -12.875], [6.481, 1.955, -11.682], [2.155, 2.078, -11.869], [2.156, 6.842, -11.695], [6.474, 6.668, -10.89], [8.631, 10.625, -10.089], [4.339, 10.629, -10.085], [6.486, 8.959, -9.981], [2.164, 9.148, -9.778], [8.52, 4.747, -9.618], [4.451, 4.744, -9.62], [2.159, 3.26, -9.543], [6.488, 3.196, -9.233], [0.047, 12.082, -7.679], [4.278, 12.084, -7.676], [2.161, 1.483, -7.601], [2.16, 7.696, -7.579], [6.483, 7.752, -7.547], [6.487, 1.324, -7.5], [4.343, 6.237, -7.448], [8.624, 6.238, -7.447], [0.0, 10.701, -5.405], [0.0, 4.586, -5.405], [4.324, 10.701, -5.405], [4.324, 4.586, -5.405], [2.162, 3.057, -5.405], [2.162, 9.172, -5.405], [6.486, 3.057, -5.405], [6.486, 9.172, -5.405], [2.162, 1.529, -3.243], [2.162, 7.643, -3.243], [6.486, 1.529, -3.243], [6.486, 7.643, -3.243], [4.324, 6.115, -3.243], [4.324, 0.0, -3.243], [0.0, 6.115, -3.243], [0.0, 0.0, -3.243], [4.324, 4.586, -1.081], [4.324, 10.701, -1.081], [0.0, 4.586, -1.081], [0.0, 10.701, -1.081], [6.486, 9.172, -1.081], [6.486, 3.057, -1.081], [2.162, 9.172, -1.081], [2.162, 3.057, -1.081], [6.486, 7.643, 1.081], [6.486, 1.529, 1.081], [2.162, 7.643, 1.081], [2.162, 1.529, 1.081], [0.0, 0.0, 1.081], [0.0, 6.115, 1.081], [4.324, 0.0, 1.081], [4.324, 6.115, 1.081], [0.0, 10.701, 3.243], [0.0, 4.586, 3.243], [4.324, 10.701, 3.243], [4.324, 4.586, 3.243], [2.162, 3.057, 3.243], [2.162, 9.172, 3.243], [6.486, 3.057, 3.243], [6.486, 9.172, 3.243], [2.162, 1.529, 5.405], [2.162, 7.643, 5.405], [6.486, 1.529, 5.405], [6.486, 7.643, 5.405], [4.324, 6.115, 5.405], [4.324, 0.0, 5.405], [0.0, 6.115, 5.405], [0.0, 0.0, 5.405], [6.487, 9.202, 7.493], [2.166, 9.115, 7.616], [2.164, 3.111, 7.505], [6.485, 3.126, 7.511], [0.009, 10.668, 7.571], [4.317, 10.67, 7.572], [4.312, 4.64, 7.606], [8.658, 4.637, 7.606], [6.487, 7.627, 9.748], [0.098, 6.109, 9.82], [2.163, 7.74, 9.912], [-0.051, -0.015, 9.716], [4.378, -0.014, 9.721], [6.487, 1.56, 9.599], [2.164, 1.427, 9.513], [4.23, 6.105, 9.822], [6.492, 9.401, 11.784], [2.167, 9.576, 11.915], [-0.064, 10.937, 11.983], [4.398, 10.934, 11.989], [-2.156, 5.883, 11.95], [6.495, 2.96, 11.78], [2.16, 2.762, 11.673], [4.234, 4.513, 12.04], [8.748, 4.521, 12.05], [6.483, 7.608, 13.814], [6.486, 1.62, 14.02], [2.16, 1.613, 13.984], [2.16, 9.304, 14.607], [0.045, 11.683, 15.421], [4.281, 11.681, 15.422], [4.281, 7.552, 15.956], [0.039, 7.547, 15.954], [4.305, 3.36, 15.613], [0.013, 3.363, 15.618], [2.164, 5.411, 16.827], [6.486, 9.666, 16.871], [6.485, 1.29, 17.073], [2.16, 1.376, 17.09], [6.484, 7.538, 18.07], [2.159, 7.476, 18.156], [2.163, 11.531, 18.141], [6.484, 3.472, 17.977], [6.482, 11.544, 18.259], [2.158, 3.452, 18.161], [4.34, 5.439, 19.216], [-0.03, 5.438, 19.215], [4.29, 9.567, 19.255], [0.027, 9.569, 19.254], [4.326, 1.372, 19.317], [-0.007, 1.372, 19.318], [6.494, 7.54, 20.414], [2.173, 7.442, 20.484], [6.485, 11.646, 20.588], [2.16, 11.656, 20.553], [6.49, 3.369, 20.393], [2.17, 3.312, 20.51], [6.467, 9.536, 21.597], [2.141, 9.535, 21.602], [6.455, 5.468, 21.518], [2.123, 5.403, 21.573], [4.33, 11.607, 22.78], [-0.019, 11.608, 22.78], [4.376, 3.365, 22.715], [-0.066, 3.365, 22.714], [4.322, 7.49, 22.762], [-0.016, 7.487, 22.76], [6.479, 1.358, 23.779], [2.159, 1.409, 23.716], [6.5, 5.43, 23.881], [2.197, 5.42, 23.893], [6.493, 9.568, 23.934], [2.173, 9.579, 23.95], [6.475, 3.383, 25.136], [2.138, 3.374, 25.012], [6.478, 11.58, 25.195], [2.141, 11.709, 25.099], [4.348, 5.454, 26.236], [-0.038, 5.452, 26.233], [4.264, 9.574, 26.259], [0.039, 9.576, 26.258], [4.368, 1.381, 26.182], [-0.071, 1.382, 26.185]]}, "structure_relaxed_in_r2scan": {"lattice_angstrom": [[8.647, 0.0, 0.0], [0.0, 12.229, 0.0], [0.005, -4.958, 42.382]], "species": ["Si", "Si", "Si", "Si", "Si", "Si", "Si", "Zn", "Si", "Si", "Te", "Yb", "Yb", "Yb", "Yb", "Yb", "Yb", "Te", "Te", "Te", "Zn", "Te", "Te", "Zn", "Zn", "Te", "Te", "Zn", "Zn", "Zn", "Zn", "Te", "Te", "Te", "Te", "Zn", "Zn", "Te", "Te", "Te", "Te", "Zn", "Zn", "Zn", "Zn", "Te", "Te", "Te", "Te", "Zn", "Zn", "Zn", "Zn", "Te", "Te", "Te", "Te", "Zn", "Zn", "Zn", "Zn", "Te", "Te", "Te", "Te", "Zn", "Zn", "Zn", "Zn", "Te", "Te", "Te", "Te", "Zn", "Zn", "Zn", "Zn", "Te", "Te", "Te", "Te", "Zn", "Zn", "Zn", "Zn", "Zn", "Zn", "Zn", "Zn", "Te", "Te", "Te", "Te", "Te", "Zn", "Te", "Zn", "Zn", "Te", "Te", "Zn", "Zn", "Zn", "Te", "Te", "Zn", "Zn", "Zn", "Te", "Te", "Te", "Te", "Te", "Te", "Yb", "Yb", "Yb", "Yb", "Yb", "Yb", "Si", "Si", "Si", "Si", "Si", "Si", "Si", "Si", "Si", "Si", "Yb", "Yb", "Yb", "Yb", "Yb", "Yb", "Si", "Si", "Si", "Si", "Si", "Si", "Si", "Si", "Si", "Si", "Yb", "Yb", "Yb", "Yb", "Yb", "Yb", "Si", "Si", "Si", "Si", "Si", "Si", "Si", "Si", "Si", "Si", "Yb", "Yb", "Yb", "Yb", "Yb", "Yb"], "cartesian_positions_angstrom": [[6.473, 0.179, -17.499], [2.152, 0.185, -17.453], [2.158, 8.451, -15.2], [6.481, 3.823, -15.059], [2.155, 4.172, -15.077], [6.481, 0.322, -15.19], [2.156, 0.32, -15.121], [2.152, 6.358, -14.192], [6.479, 10.433, -14.137], [2.154, 10.471, -13.982], [6.479, 6.411, -13.787], [0.006, 4.168, -12.842], [4.302, 4.17, -12.842], [8.566, 0.087, -12.94], [4.393, 0.086, -12.941], [8.561, 8.678, -12.861], [4.398, 8.68, -12.86], [6.478, 2.032, -11.792], [2.156, 2.036, -11.94], [2.157, 6.869, -11.614], [6.474, 6.668, -10.92], [8.62, 10.616, -10.072], [4.345, 10.617, -10.072], [6.483, 8.951, -9.985], [2.16, 9.138, -9.81], [8.496, 4.708, -9.65], [4.47, 4.709, -9.649], [2.157, 3.235, -9.628], [6.483, 3.048, -9.393], [0.031, 12.101, -7.699], [4.29, 12.101, -7.699], [2.16, 1.492, -7.617], [2.16, 7.695, -7.576], [6.484, 7.741, -7.549], [6.484, 1.345, -7.472], [4.343, 6.214, -7.497], [8.624, 6.213, -7.497], [0.0, 10.701, -5.405], [0.0, 4.586, -5.405], [4.324, 10.701, -5.405], [4.324, 4.586, -5.405], [2.162, 3.057, -5.405], [2.162, 9.172, -5.405], [6.486, 3.057, -5.405], [6.486, 9.172, -5.405], [2.162, 1.529, -3.243], [2.162, 7.643, -3.243], [6.486, 1.529, -3.243], [6.486, 7.643, -3.243], [4.324, 6.115, -3.243], [4.324, 0.0, -3.243], [0.0, 6.115, -3.243], [0.0, 0.0, -3.243], [4.324, 4.586, -1.081], [4.324, 10.701, -1.081], [0.0, 4.586, -1.081], [0.0, 10.701, -1.081], [6.486, 9.172, -1.081], [6.486, 3.057, -1.081], [2.162, 9.172, -1.081], [2.162, 3.057, -1.081], [6.486, 7.643, 1.081], [6.486, 1.529, 1.081], [2.162, 7.643, 1.081], [2.162, 1.529, 1.081], [0.0, 0.0, 1.081], [0.0, 6.115, 1.081], [4.324, 0.0, 1.081], [4.324, 6.115, 1.081], [0.0, 10.701, 3.243], [0.0, 4.586, 3.243], [4.324, 10.701, 3.243], [4.324, 4.586, 3.243], [2.162, 3.057, 3.243], [2.162, 9.172, 3.243], [6.486, 3.057, 3.243], [6.486, 9.172, 3.243], [2.162, 1.529, 5.405], [2.162, 7.643, 5.405], [6.486, 1.529, 5.405], [6.486, 7.643, 5.405], [4.324, 6.115, 5.405], [4.324, 0.0, 5.405], [0.0, 6.115, 5.405], [0.0, 0.0, 5.405], [6.486, 9.19, 7.542], [2.164, 9.134, 7.634], [2.163, 3.126, 7.516], [6.486, 3.146, 7.51], [0.008, 10.681, 7.556], [4.318, 10.682, 7.558], [4.314, 4.654, 7.586], [8.659, 4.653, 7.586], [6.486, 7.701, 9.727], [0.044, 6.188, 9.795], [2.163, 7.774, 9.922], [-0.05, -0.022, 9.738], [4.377, -0.02, 9.741], [6.487, 1.541, 9.564], [2.163, 1.438, 9.527], [4.282, 6.189, 9.794], [6.487, 9.4, 11.789], [2.163, 9.609, 11.987], [-0.076, 10.97, 12.03], [4.403, 10.97, 12.033], [-2.162, 5.604, 12.57], [6.49, 2.934, 11.746], [2.158, 2.718, 11.746], [4.225, 4.555, 11.889], [8.751, 4.56, 11.893], [6.485, 7.703, 13.93], [6.488, 1.821, 14.092], [2.161, 1.723, 14.094], [2.16, 9.389, 14.732], [0.032, 11.767, 15.544], [4.291, 11.766, 15.544], [4.256, 7.595, 16.05], [0.064, 7.595, 16.052], [4.269, 3.204, 15.925], [0.052, 3.2, 15.933], [2.161, 5.41, 16.87], [6.485, 9.683, 16.927], [6.483, 1.26, 17.168], [2.161, 1.297, 17.195], [6.483, 7.5, 18.058], [2.158, 7.508, 18.168], [2.161, 11.449, 18.235], [6.482, 3.459, 18.087], [6.482, 11.533, 18.368], [2.158, 3.421, 18.248], [4.308, 5.42, 19.258], [0.005, 5.421, 19.258], [4.33, 9.552, 19.316], [-0.012, 9.553, 19.316], [4.321, 1.347, 19.31], [-0.002, 1.347, 19.31], [6.492, 7.517, 20.398], [2.172, 7.433, 20.486], [6.483, 11.73, 20.684], [2.16, 11.687, 20.608], [6.485, 3.278, 20.472], [2.162, 3.201, 20.584], [6.476, 9.537, 21.572], [2.15, 9.534, 21.555], [6.472, 5.43, 21.486], [2.144, 5.36, 21.531], [4.322, 11.518, 22.779], [-0.009, 11.517, 22.78], [4.375, 3.42, 22.73], [-0.062, 3.418, 22.729], [4.324, 7.475, 22.691], [-0.007, 7.476, 22.692], [6.48, 1.376, 23.681], [2.158, 1.379, 23.517], [6.488, 5.37, 23.813], [2.165, 5.407, 23.828], [6.485, 9.554, 23.881], [2.163, 9.545, 23.886], [6.481, 3.364, 25.134], [2.152, 3.336, 24.874], [6.472, 11.63, 25.052], [2.154, 11.669, 24.975], [4.313, 5.481, 26.094], [0.002, 5.479, 26.095], [4.268, 9.487, 26.081], [0.046, 9.485, 26.08], [4.321, 1.355, 25.973], [-0.013, 1.355, 25.973]]}}], "notes_on_the_results": {"notes": ["in cell 1 the two interfaces together are rich in the semiconductor's anions, as the search could choose among a face's endings and add atoms; a real contact with fewer to draw on could have another barrier", "the relaxation of cell 1 stopped before it had settled, so those values aren't a fully relaxed interface's", "in the cell part of the thin contact has sheared or left its crystal's sites, and the interface energy includes what that gained", "a negative interface energy may mean that the two crystals gain by reacting, or may come from where a free chemical potential was put in its range. The barrier is that of the arrangements found, and another search could give a different one", "the search could add or remove atoms at the chemical potentials given, as if from a reservoir, and the interface energy includes what that gained; had the two crystals been their only source, with pure elements left over, the same cells would give 0.34 J/m², or less if those elements reacted in turn", "the learned potential has this contact's own cell up to 6% from r²SCAN's, so its choice of cells is less sure", "the calculated gap is 0.2 to 0.4 eV narrower than the measured one"]}, "run_times": ["structure search with the learned potential PET-MAD (168 atoms): 807 s on 16 vCPUs (AMD EPYC).", "r²SCAN relaxation in our DFT code (168 atoms): 4,283 s on 16 vCPUs (AMD EPYC).", "r²SCAN single point in our DFT code (168 atoms): 1,099 s on 60 vCPUs (Intel Xeon).", "r²SCAN relaxation of the bulk contact, strained and unstrained, in our DFT code (8 atoms): 580 s on 4 vCPUs (Intel Xeon)."]}